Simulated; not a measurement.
{"material": "amorphous Mg₀.₉Nb₀.₁O₁.₁₅ on GaN", "family": "amorphous insulators on GaN and silicon carbide", "design": {"channel": "GaN", "host": "Mg", "guest": "Nb", "share": 0.1, "nitrogen": 0}, "what": "one cell of amorphous Mg₀.₉Nb₀.₁O₁.₁₅", "formula": "Mg52Nb6O67", "method": "Quenched from the melt with the learned potential PET-MAD, which also gave the vibrations, and relaxed with its cell in r²SCAN (our DFT code). The gap with vibrations is from one snapshot, so its difference from the gap at rest is noisy. A gap is at Γ. It passes over one filled level for every 20 anions, and up to as many empty ones that are spread over fewer than ten atoms. The optical permittivity is from r²SCAN in VASP.", "check_against_measurements": {"summary": "Barriers for holes were compared with 18 photoemission values from three groups, mostly of simple oxides on GaN. A change of insulator within one group's values was 0.63 eV off, against 1.03 eV for predicting no change, but among the metal oxides alone it was hardly better than predicting no change. Barriers for electrons failed the same check (1.6 eV off, no better than no change), and oxynitrides, the interface's own dipole and the other properties are unchecked.", "properties": {"barrier for holes": {"bar": "missed, with an error in a change of 0.63 eV, where 0.5 was allowed and predicting no change gives 1.03", "least_change_taken_as_resolved": "0.65 eV"}}, "failed": {"barrier for electrons": "an error in a change of 1.63 eV, against a bar of 0.50 and 1.60 for predicting no change"}}, "known_limit": "Against 12 measured cases on GaN and SiC, ten of this method's conduction edges were within about 0.8 eV, as often high as low. MgO's was about 3 eV too low, and that of an oxide of Al and Ti 1.5 eV too high. So a change in the barrier for electrons between insulators was no better than predicting none.", "caveats": ["By our own rule, a cell is partly crystallised if its cations' strongest Bragg peak is over half a perfect crystal's. Glassy ones have 0.15 to 0.4 of it, and some lie between.", "The hybrid's gaps of these glasses can miss those of real films by about 2 eV either way. Silica's is 9.9 eV against a measured 8.9 (Afanas'ev and Stesmans, 2000), and MgO's barriers on GaN are 2.3 eV for holes and 0.1 for electrons, against a measured 1.2 and 2.8 (Supardan and colleagues, 2019)."], "quench_ps": 14.7, "partly_crystallised": false, "density_g_cm3": 3.197, "optical_permittivity_zz": 3.088, "gap_ev": {"r2scan": 3.612, "hse06": 4.615, "dielectric_dependent_pbe0": 6.04, "dielectric_dependent_pbe0_with_vibrations": 5.732}, "cations": {"Mg": {"anions_around": 4.615, "median_bond_angstrom": 2.023}, "Nb": {"anions_around": 5.333, "median_bond_angstrom": 1.961}}, "largest_force_left_ev_angstrom": 0.038, "structure_from_learned_potential": {"lattice_angstrom": [[11.458, 0.0, 0.0], [0.0, 11.458, 0.0], [0.0, 0.0, 11.458]], "sites_fractional": [["O", 0.7699, 0.2115, 0.6201], ["O", 0.647, 0.2554, 0.1997], ["O", 0.5457, 0.8306, 0.5054], ["Nb", 0.5742, 0.2202, 0.5122], ["Mg", 0.8333, 0.097, 0.4922], ["Mg", 0.8758, 0.5786, 0.3927], ["Mg", 0.1831, 0.5709, 0.2155], ["Mg", 0.0075, 0.7421, 0.1601], ["O", 0.2527, 0.4454, 0.3147], ["O", 0.5308, 0.2733, 0.6641], ["Mg", 0.2077, 0.7914, 0.7042], ["Mg", 0.4444, 0.5952, 0.2228], ["Mg", 0.1032, 0.1511, 0.8667], ["O", 0.9033, 0.6004, 0.8609], ["O", 0.2928, 0.8965, 0.0942], ["O", 0.9882, 0.0944, 0.5658], ["O", 0.3234, 0.5826, 0.0824], ["Mg", 0.099, 0.3602, 0.3149], ["Mg", 0.6387, 0.6109, 0.721], ["Mg", 0.7542, 0.5071, 0.9042], ["O", 0.988, 0.8199, 0.9824], ["Mg", 0.5946, 0.3358, 0.8225], ["Mg", 0.5458, 0.0881, 0.9194], ["Mg", 0.8983, 0.9599, 0.9107], ["O", 0.4276, 0.4147, 0.8275], ["Mg", 0.8371, 0.7269, 0.97], ["Mg", 0.5313, 0.1321, 0.2117], ["Mg", 0.8325, 0.2249, 0.9508], ["O", 0.4645, 0.4043, 0.1694], ["O", 0.0282, 0.9136, 0.2121], ["O", 0.6255, 0.3743, 0.4642], ["O", 0.6964, 0.453, 0.7543], ["O", 0.6944, 0.1549, 0.4045], ["Mg", 0.9832, 0.4161, 0.846], ["O", 0.723, 0.6562, 0.3991], ["Mg", 0.3147, 0.0661, 0.0528], ["O", 0.802, 0.4138, 0.2113], ["O", 0.3338, 0.9194, 0.6639], ["Mg", 0.4588, 0.4257, 0.6548], ["Mg", 0.1825, 0.4771, 0.0028], ["O", 0.8655, 0.4038, 0.9888], ["O", 0.1504, 0.7165, 0.2844], ["O", 0.9669, 0.2453, 0.8416], ["Mg", 0.7336, 0.9915, 0.0852], ["Mg", 0.4475, 0.8111, 0.3616], ["Mg", 0.1428, 0.9061, 0.9579], ["Mg", 0.2241, 0.2572, 0.5794], ["O", 0.1428, 0.0965, 0.0286], ["Mg", 0.7644, 0.3851, 0.6102], ["O", 0.2188, 0.2058, 0.7458], ["O", 0.6817, 0.6655, 0.8917], ["O", 0.4497, 0.2205, 0.4042], ["O", 0.0016, 0.5069, 0.2851], ["O", 0.0714, 0.6017, 0.0724], ["Nb", 0.884, 0.908, 0.3184], ["O", 0.1104, 0.859, 0.5602], ["O", 0.4239, 0.6266, 0.3974], ["Nb", 0.9359, 0.4845, 0.1298], ["Mg", 0.2974, 0.5309, 0.4676], ["O", 0.3005, 0.4139, 0.5956], ["Mg", 0.0846, 0.7356, 0.4475], ["Mg", 0.0101, 0.0842, 0.1597], ["Mg", 0.2017, 0.8706, 0.2417], ["O", 0.8735, 0.081, 0.0417], ["O", 0.8479, 0.6406, 0.1238], ["Nb", 0.6033, 0.8153, 0.8755], ["O", 0.7817, 0.9257, 0.4598], ["Mg", 0.0708, 0.6744, 0.9018], ["O", 0.6746, 0.1933, 0.8755], ["O", 0.1005, 0.1998, 0.2558], ["O", 0.9301, 0.4527, 0.687], ["O", 0.3517, 0.1646, 0.1933], ["O", 0.5049, 0.9884, 0.3012], ["O", 0.7466, 0.875, 0.955], ["Mg", 0.4427, 0.6979, 0.5803], ["O", 0.6127, 0.4312, 0.9877], ["O", 0.5386, 0.7581, 0.7322], ["O", 0.5794, 0.0601, 0.579], ["Mg", 0.0751, 0.1453, 0.4236], ["Mg", 0.3505, 0.0737, 0.3519], ["Nb", 0.6324, 0.4073, 0.1483], ["O", 0.0706, 0.3835, 0.1073], ["Mg", 0.6888, 0.7028, 0.2344], ["O", 0.8476, 0.417, 0.4596], ["O", 0.1318, 0.5086, 0.8443], ["O", 0.9341, 0.7584, 0.3592], ["O", 0.7639, 0.8774, 0.2128], ["Mg", 0.7572, 0.316, 0.3538], ["Mg", 0.0095, 0.9535, 0.6652], ["Mg", 0.9962, 0.4278, 0.5336], ["O", 0.3796, 0.1089, 0.8984], ["Mg", 0.417, 0.4437, 0.0031], ["Mg", 0.2469, 0.5196, 0.7214], ["Mg", 0.1852, 0.2453, 0.1138], ["Mg", 0.7128, 0.775, 0.5148], ["O", 0.3016, 0.905, 0.3694], ["O", 0.5891, 0.9696, 0.8012], ["O", 0.4847, 0.8093, 0.9796], ["Mg", 0.2818, 0.0443, 0.7652], ["Mg", 0.9195, 0.1738, 0.697], ["O", 0.2185, 0.7643, 0.8831], ["O", 0.2782, 0.6527, 0.6156], ["Mg", 0.5901, 0.5478, 0.4298], ["O", 0.2791, 0.337, 0.0017], ["O", 0.2387, 0.1144, 0.4792], ["Nb", 0.9264, 0.6275, 0.6876], ["Mg", 0.6178, 0.983, 0.4271], ["O", 0.6141, 0.5426, 0.241], ["Mg", 0.243, 0.9512, 0.5206], ["Mg", 0.3282, 0.7422, 0.0071], ["O", 0.5198, 0.753, 0.2151], ["O", 0.8624, 0.0158, 0.7546], ["Mg", 0.5035, 0.923, 0.6527], ["Mg", 0.3305, 0.2724, 0.8528], ["O", 0.569, 0.0325, 0.0759], ["O", 0.0302, 0.7394, 0.7345], ["Mg", 0.7003, 0.0886, 0.7287], ["Mg", 0.4835, 0.8974, 0.1407], ["Mg", 0.3671, 0.3191, 0.2811], ["O", 0.5393, 0.5606, 0.5955], ["O", 0.9209, 0.0699, 0.3365], ["O", 0.1156, 0.9882, 0.8069], ["O", 0.7822, 0.6935, 0.6504], ["O", 0.0946, 0.3124, 0.4783], ["O", 0.0005, 0.6039, 0.5313]]}, "structure_after_r2scan": {"lattice_angstrom": [[11.547, -0.046, -0.062], [-0.046, 11.442, -0.046], [-0.062, -0.046, 11.374]], "sites_fractional": [["O", 0.7691, 0.2119, 0.6212], ["O", 0.6428, 0.2588, 0.2066], ["O", 0.5472, 0.8295, 0.5062], ["Nb", 0.5742, 0.2197, 0.5141], ["Mg", 0.8326, 0.0979, 0.4913], ["Mg", 0.8734, 0.5776, 0.3909], ["Mg", 0.1844, 0.5706, 0.213], ["Mg", 0.0074, 0.7413, 0.1636], ["O", 0.2533, 0.4443, 0.3124], ["O", 0.5293, 0.2715, 0.6658], ["Mg", 0.205, 0.7942, 0.7032], ["Mg", 0.4453, 0.5949, 0.2226], ["Mg", 0.106, 0.1503, 0.8629], ["O", 0.903, 0.6015, 0.8608], ["O", 0.2927, 0.8966, 0.0946], ["O", 0.9872, 0.0973, 0.5658], ["O", 0.3218, 0.5835, 0.0817], ["Mg", 0.0996, 0.3601, 0.3124], ["Mg", 0.6385, 0.6097, 0.722], ["Mg", 0.7554, 0.508, 0.9053], ["O", 0.9881, 0.8221, 0.9815], ["Mg", 0.5976, 0.3358, 0.8249], ["Mg", 0.5473, 0.0889, 0.9208], ["Mg", 0.8959, 0.96, 0.9125], ["O", 0.4342, 0.4105, 0.8327], ["Mg", 0.8376, 0.7281, 0.9708], ["Mg", 0.5321, 0.132, 0.216], ["Mg", 0.8358, 0.2255, 0.9519], ["O", 0.4639, 0.4065, 0.1683], ["O", 0.0291, 0.9142, 0.2157], ["O", 0.6276, 0.3732, 0.4678], ["O", 0.6973, 0.4525, 0.7538], ["O", 0.6923, 0.1518, 0.405], ["Mg", 0.9822, 0.4156, 0.8441], ["O", 0.7228, 0.6558, 0.4023], ["Mg", 0.3143, 0.0659, 0.0528], ["O", 0.8015, 0.4144, 0.2082], ["O", 0.3349, 0.9185, 0.6621], ["Mg", 0.4573, 0.4245, 0.659], ["Mg", 0.1804, 0.4771, 0.0001], ["O", 0.8695, 0.4043, 0.986], ["O", 0.1512, 0.7156, 0.2838], ["O", 0.9698, 0.2439, 0.8427], ["Mg", 0.734, 0.9932, 0.0866], ["Mg", 0.4472, 0.8117, 0.3623], ["Mg", 0.1426, 0.9067, 0.9552], ["Mg", 0.2246, 0.2583, 0.5781], ["O", 0.1432, 0.0938, 0.026], ["Mg", 0.7654, 0.3859, 0.6089], ["O", 0.2215, 0.2057, 0.7442], ["O", 0.6814, 0.6655, 0.8938], ["O", 0.4495, 0.2217, 0.4051], ["O", 0.0013, 0.5065, 0.2862], ["O", 0.0703, 0.6021, 0.0705], ["Nb", 0.8847, 0.9079, 0.3194], ["O", 0.1072, 0.8614, 0.5564], ["O", 0.4241, 0.6257, 0.3972], ["Nb", 0.9368, 0.4851, 0.1295], ["Mg", 0.2985, 0.53, 0.4653], ["O", 0.3007, 0.4154, 0.5961], ["Mg", 0.0827, 0.7337, 0.4458], ["Mg", 0.0102, 0.0821, 0.1596], ["Mg", 0.202, 0.8704, 0.2419], ["O", 0.8737, 0.0817, 0.0433], ["O", 0.8502, 0.6399, 0.1234], ["Nb", 0.6023, 0.8145, 0.8776], ["O", 0.7843, 0.9243, 0.4618], ["Mg", 0.0692, 0.6758, 0.9015], ["O", 0.6773, 0.1932, 0.8773], ["O", 0.1011, 0.1984, 0.2543], ["O", 0.9287, 0.4514, 0.6848], ["O", 0.353, 0.1639, 0.1932], ["O", 0.5043, 0.988, 0.3036], ["O", 0.7467, 0.8755, 0.9561], ["Mg", 0.4417, 0.697, 0.5805], ["O", 0.6189, 0.4309, 0.9886], ["O", 0.5383, 0.7568, 0.7328], ["O", 0.5812, 0.0592, 0.5806], ["Mg", 0.0743, 0.1462, 0.4232], ["Mg", 0.3508, 0.0741, 0.353], ["Nb", 0.6324, 0.4094, 0.1504], ["O", 0.0728, 0.3855, 0.1095], ["Mg", 0.6873, 0.7048, 0.2375], ["O", 0.8467, 0.4148, 0.4561], ["O", 0.1295, 0.5096, 0.8407], ["O", 0.934, 0.7558, 0.3537], ["O", 0.7641, 0.8775, 0.2133], ["Mg", 0.7548, 0.3127, 0.3515], ["Mg", 0.0092, 0.9554, 0.6634], ["Mg", 0.9942, 0.4274, 0.5304], ["O", 0.3817, 0.1085, 0.8992], ["Mg", 0.4135, 0.4442, 0.0046], ["Mg", 0.2379, 0.5241, 0.7139], ["Mg", 0.1825, 0.2455, 0.1113], ["Mg", 0.7127, 0.7754, 0.5179], ["O", 0.303, 0.9046, 0.3704], ["O", 0.5904, 0.9689, 0.8033], ["O", 0.4841, 0.8085, 0.9812], ["Mg", 0.2847, 0.0449, 0.7629], ["Mg", 0.9177, 0.1746, 0.6974], ["O", 0.2173, 0.7638, 0.8822], ["O", 0.2748, 0.6555, 0.6111], ["Mg", 0.5899, 0.5469, 0.4319], ["O", 0.2757, 0.3369, 0.9997], ["O", 0.2376, 0.1143, 0.4785], ["Nb", 0.9249, 0.6271, 0.6877], ["Mg", 0.6196, 0.9818, 0.428], ["O", 0.614, 0.5443, 0.2431], ["Mg", 0.2415, 0.9511, 0.5196], ["Mg", 0.3274, 0.743, 0.0068], ["O", 0.5201, 0.7534, 0.2162], ["O", 0.8629, 0.016, 0.7551], ["Mg", 0.5038, 0.9226, 0.6532], ["Mg", 0.3328, 0.2715, 0.8532], ["O", 0.5708, 0.0336, 0.0782], ["O", 0.0299, 0.7397, 0.7324], ["Mg", 0.7011, 0.0877, 0.7302], ["Mg", 0.4845, 0.8981, 0.1417], ["Mg", 0.3686, 0.3192, 0.2786], ["O", 0.5358, 0.5591, 0.5972], ["O", 0.9193, 0.0709, 0.336], ["O", 0.1213, 0.9866, 0.8015], ["O", 0.7811, 0.6922, 0.6524], ["O", 0.0956, 0.3144, 0.4774], ["O", 0.997, 0.6039, 0.5303]]}, "run_times": ["r²SCAN and HSE06 on the channel's crystal in our DFT code (4 atoms): 11 s on 16 vCPUs (Intel Xeon).", "melt, quench and vibrations of the glass with PET-MAD, 6 runs (125 atoms): 2,268 to 2,381 s each on 4 vCPUs (AMD EPYC).", "r²SCAN relaxation of the glass in our DFT code, 6 runs (125 atoms): 158 to 848 s each on 16 vCPUs (Intel Xeon).", "levels of the glass in our DFT code, once with HSE06 and twice with dielectric-dependent PBE0, 6 runs (125 atoms): 310 to 612 s each on 16 vCPUs (AMD EPYC, Intel Xeon).", "melt and quench of the insulator on the channel with PET-MAD, 10 runs (308 atoms): 789 to 1,964 s each on 16 vCPUs (AMD EPYC, Intel Xeon).", "r²SCAN relaxation of the stack in our DFT code, 10 runs (398 atoms): 282 to 803 s each on 16 vCPUs (AMD EPYC, Intel Xeon)."]}